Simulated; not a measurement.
{"formula": "Ba2LaGaTe5", "space_group": "Cmc2_1", "property": "Bader charges", "method": {"name": "r²SCAN+rVV10, with Bader's analysis of the density", "program": "our DFT code", "known_error": "In our tests on over 100 crystals, our DFT code's and VASP's mean charges of an element differed by 0.01 e in the median, and by about 0.3 e at most, in perchlorates, where our DFT code's match a calculation with all the electrons."}, "notes": ["Sites are numbered by element in the order of the structure's list, and are given only where an element's atoms differ by 0.05 e or more.", "A Bader charge is not an oxidation state: in a salt it's usually smaller, and in an alloy it also counts how the atoms share the space.", "Our own script averages the atoms' charges, and gives any maximum of the density on a bond between two like atoms of a non-metal or metalloid to those atoms.", "The values leave out spin–orbit coupling.", "The remaining notes are on the crystal's structure and ground state.", "Without spin–orbit coupling, a narrow gap in r²SCAN+rVV10 of a compound of Sb, Te, Hg or Tl can be too wide as well as too narrow.", "With spin–orbit coupling a gap in r²SCAN+rVV10 is usually too narrow, so it needn't be nearer the real one than the gap without."], "values": {"mean_charges_e": {"Ba": 1.42, "La": 1.73, "Ga": 0.64, "Te": -1.04}, "charges_of_unlike_sites_e": {"Te1": -0.72, "Te2": -1.23, "Te3": -1.04, "Te4": -1.28, "Te5": -0.94}, "mean_basin_volumes_Å3": {"Ba": 28.6, "La": 23.5, "Ga": 18.5, "Te": 46.2}}, "structure": {"cell": {"a": 4.549, "b": 20.348, "c": 14.267}, "sites": [["Ba", "4a", 0, 0.1207, 0], ["Ba", "4a", 0, 0.1217, 0.3529], ["La", "4a", 0, 0.1999, 0.6594], ["Ga", "4a", 0, 0.4419, 0.2668], ["Te", "4a", 0, 0.0352, 0.6628], ["Te", "4a", 0, 0.2993, 0.0061], ["Te", "4a", 0, 0.3155, 0.322], ["Te", "4a", 0, 0.353, 0.6761], ["Te", "4a", 0, 0.4979, 0.9257]], "relaxed_in": "r²SCAN+rVV10", "starting_structure": "a calculated one from the Alexandria database"}, "ground_state": {"method": "r²SCAN+rVV10", "program": "our DFT code", "energy_above_hull_meV_per_atom": 13, "magnetic_order": "none"}, "run_times": {"this_property": ["Our DFT code, r²SCAN+rVV10 single point with Bader charges (18 atoms, 81 k-points): 39 s on 16 vCPUs (AMD EPYC)."]}}